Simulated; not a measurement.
{"formula": "Mn2InPaO6", "space_group": "R3", "property": "relaxed structure and formation energy", "method": {"name": "r²SCAN+U (U = 1.7 eV on Mn)", "program": "dft", "known_error": "On oxides and halides with a U in our tests, it missed measured formation enthalpies by 0.03 eV per atom and volumes by 1% on average."}, "notes": ["The values with spin–orbit coupling rest on a further run, with no atom moved and the spins started along c. All the others leave it out. With Pa to Cm we haven't tested the coupling's effect on the formation energy against measurement, and it can differ much between functionals and between programs.", "The hull is built from a list of measured and predicted phases of these elements, in the same method. Most of those were relaxed by a learned potential and then loosely by DFT, which in a few left the potential's cell as it was.", "The energies of the metals with a U, and of O₂, F₂ and Cl₂, each have a shift that is fitted to measured formation enthalpies.", "A label such as Mn1 counts that element's sites, in the structure's order.", "Our list of phases has no other structure of this formula, so none was compared.", "Few compounds of Pa have been made, so a missing competing phase is likelier than usual.", "Protactinium has no stable isotope, so this crystal is radioactive.", "In our tests on oxides of divalent Mn or Ni, the gap in r²SCAN with a U was mostly too narrow, by up to 1.8 eV.", "r²SCAN+U can choose the wrong magnetic order, or give one to a crystal that really has none."], "values": {"formation_energy_eV_per_atom": -2.635, "energy_above_hull_meV_per_atom": 48, "band_gap_eV": 2.61, "gap_is_direct": false, "least_direct_gap_eV": 2.62, "density_g_per_cm3": 7.01, "volume_Å3_per_atom": 13.06, "magnetic_order": "ferrimagnetic", "kind_of_order_is_decided_in_this_method": true, "net_moment_μB_per_formula_unit": 0.0, "formation_energy_with_spin_orbit_eV_per_atom": -2.646, "band_gap_with_spin_orbit_eV": 2.54, "dimensions_of_bonding": 3, "is_polar": true, "nearest_neighbours_Å": {"Mn–O": 2.1, "In–O": 2.15, "Pa–O": 2.17}, "neighbours": {"Mn1": "6 O (3 at 2.10 and 3 at 2.39 Å) [MnO₆ octahedron, uneven bonds, angles 74 to 108°]", "Mn2": "6 O (3 at 2.11 and 3 at 2.38 Å) [MnO₆ octahedron, uneven bonds, angles 74 to 108°]", "In": "6 O (3 at 2.15 and 3 at 2.22 Å) [InO₆ octahedron, angles 81 to 100°]", "Pa": "6 O (3 at 2.17 and 3 at 2.21 Å) [PaO₆ octahedron, angles 82 to 100°]", "O1": "2 Mn at 2.10 and 2.38 Å, 1 Pa at 2.17 Å and 1 In at 2.22 Å", "O2": "2 Mn at 2.11 and 2.39 Å, 1 In at 2.15 Å and 1 Pa at 2.21 Å"}, "shortest_distances_of_other_pairs_Å": {"Mn–Pa": 3.17, "Mn–In": 3.17}, "lowest_mixture_of_other_formulas": [{"formula": "MnPa2O6", "space_group": "C2/c", "share_of_atoms": 0.45, "formation_energy_eV_per_atom": -3.568, "structure_is_from": "our own calculations"}, {"formula": "MnIn2O4", "space_group": "Fd-3m", "share_of_atoms": 0.35, "formation_energy_eV_per_atom": -1.954, "structure_is_from": "the Materials Project"}, {"formula": "MnO", "space_group": "Fm-3m", "share_of_atoms": 0.2, "formation_energy_eV_per_atom": -1.97, "structure_is_from": "the Materials Project"}], "energy_above_that_mixture_meV_per_atom": 48}, "structure": {"cell": {"a": 5.536, "c": 14.766}, "sites": [["Mn", "3a", 0, 0, 0], ["Mn", "3a", 0, 0, 0.5004], ["In", "3a", 0, 0, 0.7153], ["Pa", "3a", 0, 0, 0.2148], ["O", "9b", -0.0044, 0.6971, 0.6158], ["O", "9b", 0.0367, 0.3609, 0.7831]], "relaxed_in": "r²SCAN+U (U = 1.7 eV on Mn)", "before_relaxation": {"source": "a calculated one from the Alexandria database", "space_group": "R3", "cell": {"a": 5.541, "c": 14.766}, "sites": [["Mn", "3a", 0, 0, 0], ["Mn", "3a", 0, 0, 0.4882], ["In", "3a", 0, 0, 0.7004], ["Pa", "3a", 0, 0, 0.2031], ["O", "9b", 0.0075, 0.6967, 0.6005], ["O", "9b", 0.0384, 0.3682, 0.7661]]}}, "notes_on_the_results": {"notes": ["DFT reaches this structure both by itself and after a learned potential has taken the relaxation's first steps. No distortion of lower symmetry was looked for, except any that an order of spins or orbitals brings, so the crystal may be unstable against one.", "Through its 6 O, Mn1 shares a face with 1 Pa, edges with 3 In, and corners with 6 Mn (Mn–O–Mn 127 to 128°) and 3 Pa. Through its 6 O, Mn2 shares a face with 1 In, edges with 3 Pa, and corners with 6 Mn (Mn–O–Mn 127 to 128°) and 3 In. Through its 6 O, In shares a face with 1 Mn, edges with 3 Mn, and corners with 3 Mn and 6 Pa. Through its 6 O, Pa shares a face with 1 Mn, edges with 3 Mn, and corners with 3 Mn and 6 In.", "The formation energy is relative to Mn's fitted energy, tetragonal In, tetragonal Pa and O₂'s fitted energy.", "Its opposed Mn moments are equal, as in an antiferromagnet, and it counts as ferrimagnetic only because no symmetry relates their sites.", "Occupations of the d shells' natural orbitals, out of 1 for each spin, with U = 1.7 eV on Mn: Mn1, majority 1.00 × 2, 0.99 × 3 and minority 0.09 × 2, 0.04, 0.03 × 2; Mn2, majority 0.99 × 5 and minority 0.09 × 2, 0.03 × 3.", "The band gap runs from the top of the valence bands at the zone-boundary point k = (0.5, 0, 0.5) in the spin of the positive moments to the bottom of the conduction bands at Γ in the other. The least direct gap within one spin lies at the zone-boundary point k = (0.5, 0, 0.5). Here k is in the reciprocal axes of the conventional cell."]}, "run_times": {"relaxation_and_ground_state": ["The learned potential PET-OMat, first guess at the structure, which DFT may not use (10 atoms): 9 s on 4 vCPUs (Intel Xeon).", "r²SCAN+U single point, 6 runs (spin-polarised): from 10 s (10 atoms, 4×4×4 k-mesh, light settings) to 28 s (10 atoms, 4×4×4 k-mesh) on 4 vCPUs (Intel Xeon), summing to 1.9 min.", "r²SCAN+U single point, 6 runs (spin-polarised): from 10 s to 22 s (both of those: 20 atoms, 32 k-points, light settings) on 16 vCPUs (Intel Xeon), summing to 90 s.", "r²SCAN+U relaxation, 2 runs (10 atoms, 4×4×4 k-mesh, spin-polarised): 1.7 min (6 steps) and 1.9 min (7 steps) on 4 vCPUs (Intel Xeon).", "r²SCAN+U single point with band energies, 2 runs (10 atoms, 7×7×7 k-mesh, spin-polarised): 22 s (bands at 91 k-points) and 29 s (bands at 32 k-points) on 16 vCPUs (Intel Xeon).", "r²SCAN+U single point with band energies (10 atoms, 4×4×4 k-mesh, bands at 15 k-points, spin-polarised): 24 s on 4 vCPUs (Intel Xeon).", "r²SCAN+U+SOC single point with band energies (10 atoms, 4×4×4 k-mesh, bands at 15 k-points): 32 s on 16 vCPUs (Intel Xeon).", "Together these used 70 vCPU-minutes."]}}